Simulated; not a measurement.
{"formula": "ZrGeTeSe3", "space_group": "Cmc2_1", "property": "electric field gradients and quadrupole couplings", "method": {"name": "r²SCAN+rVV10", "program": "dft", "known_error": "In our tests on 74 crystals, 83 quadrupole couplings of various elements lay typically 10% from the measured ones, and within 25% four times in five, though small ones can be far off."}, "notes": ["The gradients are for atoms at rest. Vzz is the tensor's principal value of largest size. A coupling is the size of eQVzz/h, for the isotope's tabulated quadrupole moment Q (Stone, IAEA, INDC(NDS)-0833, 2021). A site's number counts its element's sites in the structure's order.", "Spin–orbit coupling is left out, which can move the gradients at and beside Te. In our tests it moved some heavy elements' by next to nothing, and Bi's in Bi₂Se₃ by over half.", "The remaining notes are on the crystal's structure and ground state.", "Without spin–orbit coupling, a narrow gap in r²SCAN+rVV10 of a compound of Sb, Te, Hg or Tl can be too wide as well as too narrow.", "With spin–orbit coupling a gap in r²SCAN+rVV10 is usually too narrow, so it needn't be nearer the real one than the gap without."], "values": {"sites": {"Zr": {"Vzz_1e21_V_per_m2": -3.38, "asymmetry": 0.23, "isotope": "91Zr", "quadrupole_coupling_size_MHz": 14.4, "highest_NQR_line_MHz": 4.27}, "Ge": {"Vzz_1e21_V_per_m2": -12.5, "asymmetry": 0.07, "Vzz_axis": "at 62° to its shortest bond (to Se)", "isotope": "73Ge", "quadrupole_coupling_size_MHz": 59.0, "highest_NQR_line_MHz": 9.83}, "Te": {"Vzz_1e21_V_per_m2": 26.9, "asymmetry": 0.13}, "Se1": {"Vzz_1e21_V_per_m2": -20.8, "asymmetry": 0.72}, "Se2": {"Vzz_1e21_V_per_m2": 45.3, "asymmetry": 0.04}, "Se3": {"Vzz_1e21_V_per_m2": 51.1, "asymmetry": 0.02}}}, "structure": {"cell": {"a": 3.798, "b": 15.056, "c": 10.864}, "sites": [["Zr", "4a", 0, 0.153, 0], ["Ge", "4a", 0, 0.2762, 0.1999], ["Te", "4a", 0, 0.2068, 0.4258], ["Se", "4a", 0, 0.1201, 0.7392], ["Se", "4a", 0, 0.4048, 0.6669], ["Se", "4a", 0, 0.4771, 0.4744]], "relaxed_in": "r²SCAN+rVV10", "starting_structure": "a calculated one from the Open Quantum Materials Database"}, "ground_state": {"method": "r²SCAN+rVV10", "program": "dft", "energy_above_hull_meV_per_atom": 71, "magnetic_order": "none"}, "notes_on_the_results": {"notes": ["Among the atoms of Ge, Vzz lies along 2 different directions.", "By Löwdin's projections, Ge's p orbital along the axis of Vzz holds 0.94 electrons, and the two across it 0.69 each on average. These counts move charge from anions to cations, so they compare only between sites with like neighbours, and to about 0.03 electron. In our tests such counts followed large changes of a gradient, but not always those of about 10%."]}, "run_times": {"this_property": ["r²SCAN+rVV10 single point with electric field gradients (12 atoms, 144 k-points): 25 s on 4 vCPUs (AMD EPYC).", "r²SCAN+rVV10 single point (12 atoms, 144 k-points): 75 s on 4 vCPUs (Intel Xeon).", "Together these used 6.7 vCPU-minutes."]}}